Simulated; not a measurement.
{"formula": "MnRh4Al3", "space_group": "Pmmm", "property": "Bader charges", "method": {"name": "r²SCAN, with Bader's analysis of the density", "program": "our DFT code", "known_error": "In our tests on over 100 crystals, our DFT code's and VASP's mean charges of an element differed by 0.01 e in the median, and by about 0.3 e at most, in perchlorates, where our DFT code's match a calculation with all the electrons."}, "notes": ["Sites are numbered by element in the order of the structure's list, and are given only where an element's atoms differ by 0.05 e or more.", "A Bader charge is not an oxidation state: in a salt it's usually smaller, and in an alloy it also counts how the atoms share the space.", "Our own script averages the atoms' charges, and gives any maximum of the density on a bond between two like atoms of a non-metal or metalloid to those atoms.", "Electrons between the atoms, as in an electride, count as an atom's unless the density has a maximum there.", "The remaining notes are on the crystal's structure and ground state.", "r²SCAN can give a metal moments that are too large, or that the real one lacks, and can choose the wrong order."], "caution": "The crystal's structure or ground state is in some doubt; see the notes after the results.", "values": {"mean_charges_e": {"Mn": 0.84, "Rh": -1.74, "Al": 2.04}, "charges_of_unlike_sites_e": {"Rh1": -1.51, "Rh2": -1.91, "Rh3": -1.78, "Al1": 2.09, "Al2": 2.02}, "mean_basin_volumes_Å3": {"Mn": 10.0, "Rh": 20.4, "Al": 5.2}}, "structure": {"cell": {"a": 2.996, "b": 4.233, "c": 8.457}, "sites": [["Mn", "1a", 0, 0, 0], ["Rh", "1f", 0.5, 0.5, 0], ["Rh", "1h", 0.5, 0.5, 0.5], ["Rh", "2s", 0.5, 0, 0.257], ["Al", "1c", 0, 0, 0.5], ["Al", "2r", 0, 0.5, 0.2473]], "relaxed_in": "r²SCAN", "starting_structure": "a calculated one from the Alexandria database"}, "ground_state": {"method": "r²SCAN", "program": "our DFT code", "energy_above_hull_meV_per_atom": 9, "magnetic_order": "ferromagnetic"}, "notes_on_the_results": {"notes": ["The remaining notes are on the crystal's structure and ground state.", "The crystal lies 9 meV per atom above another structure of this formula, one built by analogy with a form of LiRh₄Al₃, in space group I4/mmm.", "A non-collinear magnetic order, of which none was calculated, is likely to be lower."]}, "run_times": {"this_property": ["Our DFT code, r²SCAN single point with Bader charges (8 atoms, 960 k-points, spin-polarised): 30 s on 16 vCPUs (AMD EPYC)."]}}